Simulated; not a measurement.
{"material": "amorphous Hf₀.₈Al₀.₂O₁.₁₆N₀.₅ on GaN", "family": "amorphous insulators on GaN and silicon carbide", "design": {"channel": "GaN", "host": "Hf", "guest": "Al", "share": 0.2, "nitrogen": 0.3}, "what": "one cell of amorphous Hf₀.₈Al₀.₂O₁.₁₆N₀.₅", "formula": "Al8Hf32N20O46", "method": "Quenched from the melt with the learned potential PET-MAD, which also gave the vibrations, and relaxed with its cell in r²SCAN (our DFT code). The gap with vibrations is from one snapshot, so its difference from the gap at rest is noisy. A gap is at Γ. It passes over one filled level for every 20 anions, and up to as many empty ones that are spread over fewer than ten atoms. The optical permittivity is from r²SCAN in VASP.", "check_against_measurements": {"summary": "Barriers for holes were compared with 18 photoemission values from three groups, mostly of simple oxides on GaN. A change of insulator within one group's values was 0.63 eV off, against 1.03 eV for predicting no change, but among the metal oxides alone it was hardly better than predicting no change. Barriers for electrons failed the same check (1.6 eV off, no better than no change), and oxynitrides, the interface's own dipole and the other properties are unchecked.", "properties": {"barrier for holes": {"bar": "missed, with an error in a change of 0.63 eV, where 0.5 was allowed and predicting no change gives 1.03", "least_change_taken_as_resolved": "0.65 eV"}}, "failed": {"barrier for electrons": "an error in a change of 1.63 eV, against a bar of 0.50 and 1.60 for predicting no change"}}, "known_limit": "Against 12 measured cases on GaN and SiC, ten of this method's conduction edges were within about 0.8 eV, as often high as low. MgO's was about 3 eV too low, and that of an oxide of Al and Ti 1.5 eV too high. So a change in the barrier for electrons between insulators was no better than predicting none.", "caveats": ["By our own rule, a cell is partly crystallised if its cations' strongest Bragg peak is over half a perfect crystal's. Glassy ones have 0.15 to 0.4 of it, and some lie between.", "The hybrid's gaps of these glasses can miss those of real films by about 2 eV either way. Silica's is 9.9 eV against a measured 8.9 (Afanas'ev and Stesmans, 2000), and MgO's barriers on GaN are 2.3 eV for holes and 0.1 for electrons, against a measured 1.2 and 2.8 (Supardan and colleagues, 2019)."], "quench_ps": 13.8, "partly_crystallised": false, "density_g_cm3": 8.95, "optical_permittivity_zz": 5.002, "gap_ev": {"r2scan": 3.27, "hse06": 4.124, "dielectric_dependent_pbe0": 4.468, "dielectric_dependent_pbe0_with_vibrations": 4.152}, "cations": {"Al": {"anions_around": 4.25, "median_bond_angstrom": 1.807}, "Hf": {"anions_around": 6.406, "median_bond_angstrom": 2.143}}, "largest_force_left_ev_angstrom": 0.04, "structure_from_learned_potential": {"lattice_angstrom": [[10.866, 0.0, 0.0], [0.0, 10.866, 0.0], [0.0, 0.0, 10.866]], "sites_fractional": [["O", 0.8872, 0.2439, 0.661], ["Hf", 0.516, 0.2393, 0.8655], ["O", 0.1815, 0.9908, 0.193], ["O", 0.8341, 0.8798, 0.0726], ["Al", 0.8782, 0.9798, 0.3745], ["Al", 0.2027, 0.6062, 0.6899], ["Hf", 0.4715, 0.2551, 0.2176], ["Hf", 0.6942, 0.7371, 0.0663], ["Hf", 0.0226, 0.6117, 0.9107], ["Hf", 0.74, 0.0444, 0.0865], ["O", 0.0495, 0.7857, 0.9774], ["N", 0.564, 0.8901, 0.494], ["O", 0.1138, 0.5191, 0.2939], ["O", 0.897, 0.5748, 0.432], ["O", 0.3202, 0.1939, 0.8915], ["O", 0.3665, 0.6524, 0.6518], ["O", 0.589, 0.6259, 0.4688], ["Hf", 0.2893, 0.0901, 0.7267], ["O", 0.0501, 0.0274, 0.9866], ["O", 0.6509, 0.8497, 0.7444], ["O", 0.7575, 0.4326, 0.9848], ["N", 0.0309, 0.3276, 0.4638], ["O", 0.9016, 0.0524, 0.2163], ["Hf", 0.049, 0.1708, 0.5803], ["O", 0.2718, 0.443, 0.6328], ["N", 0.5562, 0.598, 0.069], ["O", 0.0141, 0.5292, 0.0744], ["O", 0.9347, 0.4537, 0.8473], ["N", 0.0797, 0.2412, 0.2238], ["N", 0.4011, 0.7607, 0.907], ["N", 0.3003, 0.3183, 0.3603], ["O", 0.0851, 0.7721, 0.4781], ["Hf", 0.4294, 0.5989, 0.2343], ["Hf", 0.7913, 0.1584, 0.813], ["Hf", 0.8981, 0.4256, 0.5684], ["Hf", 0.1667, 0.9322, 0.529], ["O", 0.4033, 0.4079, 0.8324], ["N", 0.8501, 0.3852, 0.207], ["O", 0.856, 0.9766, 0.8357], ["Hf", 0.6643, 0.4534, 0.1407], ["O", 0.1656, 0.7677, 0.7305], ["Hf", 0.1742, 0.7032, 0.3234], ["Hf", 0.0455, 0.9128, 0.828], ["O", 0.2895, 0.8518, 0.3973], ["N", 0.3193, 0.6003, 0.3991], ["O", 0.0102, 0.7479, 0.2335], ["O", 0.8428, 0.8333, 0.4608], ["Hf", 0.7333, 0.5211, 0.8214], ["Al", 0.6059, 0.4589, 0.4468], ["O", 0.2808, 0.7368, 0.1792], ["Hf", 0.2072, 0.1403, 0.3282], ["Hf", 0.4268, 0.7484, 0.491], ["Al", 0.3093, 0.8245, 0.7844], ["N", 0.7829, 0.6829, 0.9116], ["O", 0.347, 0.9056, 0.6387], ["Hf", 0.4104, 0.24, 0.5141], ["Hf", 0.9292, 0.3535, 0.0199], ["O", 0.3062, 0.2284, 0.1375], ["Hf", 0.9236, 0.2431, 0.314], ["N", 0.7516, 0.6415, 0.2225], ["N", 0.1912, 0.5533, 0.8529], ["Hf", 0.6832, 0.7573, 0.369], ["Hf", 0.9359, 0.7044, 0.5659], ["O", 0.5548, 0.56, 0.7871], ["N", 0.1211, 0.3121, 0.9887], ["N", 0.4515, 0.1814, 0.6849], ["Hf", 0.5843, 0.0287, 0.3609], ["Hf", 0.2177, 0.1013, 0.022], ["O", 0.6447, 0.1127, 0.925], ["O", 0.6991, 0.0976, 0.6567], ["Al", 0.4691, 0.9068, 0.9535], ["O", 0.5385, 0.3181, 0.0541], ["O", 0.1542, 0.2367, 0.721], ["Hf", 0.4203, 0.5825, 0.9392], ["Al", 0.7903, 0.8228, 0.8122], ["Hf", 0.2172, 0.3635, 0.8359], ["Al", 0.7273, 0.2106, 0.5381], ["Hf", 0.1982, 0.4433, 0.4547], ["Hf", 0.3642, 0.902, 0.2209], ["N", 0.5404, 0.4288, 0.2878], ["N", 0.2514, 0.1224, 0.524], ["N", 0.4092, 0.0753, 0.3098], ["O", 0.5783, 0.1851, 0.46], ["Hf", 0.9213, 0.5641, 0.2477], ["O", 0.8536, 0.1855, 0.9925], ["N", 0.7469, 0.37, 0.4854], ["Hf", 0.1874, 0.3809, 0.1536], ["N", 0.5053, 0.7768, 0.2803], ["N", 0.0846, 0.0097, 0.6756], ["O", 0.6731, 0.3152, 0.7938], ["O", 0.3274, 0.5046, 0.1015], ["Al", 0.4364, 0.496, 0.6818], ["O", 0.4965, 0.4104, 0.5579], ["O", 0.8172, 0.5726, 0.6596], ["O", 0.8062, 0.1176, 0.4284], ["O", 0.2318, 0.9612, 0.8629], ["Hf", 0.0089, 0.9033, 0.1233], ["O", 0.6066, 0.9018, 0.0405], ["O", 0.6308, 0.1415, 0.2037], ["Hf", 0.5583, 0.9778, 0.6664], ["O", 0.3771, 0.9924, 0.0588], ["O", 0.9318, 0.7771, 0.7386], ["O", 0.7231, 0.9257, 0.2843], ["O", 0.0703, 0.5627, 0.5971], ["O", 0.4565, 0.9986, 0.8227], ["N", 0.0456, 0.0419, 0.4213]]}, "structure_after_r2scan": {"lattice_angstrom": [[11.014, 0.132, -0.138], [0.132, 10.5, -0.05], [-0.138, -0.05, 11.144]], "sites_fractional": [["O", 0.8957, 0.2552, 0.6688], ["Hf", 0.5138, 0.2297, 0.8582], ["O", 0.1771, 0.9974, 0.1872], ["O", 0.8287, 0.8896, 0.0691], ["Al", 0.8852, 0.9768, 0.3787], ["Al", 0.169, 0.5941, 0.6943], ["Hf", 0.4688, 0.2514, 0.2074], ["Hf", 0.6963, 0.7413, 0.0637], ["Hf", 0.9996, 0.6146, 0.9223], ["Hf", 0.7312, 0.0541, 0.0775], ["O", 0.0459, 0.7902, 0.9835], ["N", 0.5757, 0.8841, 0.5011], ["O", 0.108, 0.5276, 0.3038], ["O", 0.8655, 0.6005, 0.4323], ["O", 0.3255, 0.2026, 0.8928], ["O", 0.4146, 0.6656, 0.6408], ["O", 0.5892, 0.6201, 0.4518], ["Hf", 0.2958, 0.0925, 0.7256], ["O", 0.0476, 0.0353, 0.9882], ["O", 0.6642, 0.8517, 0.7489], ["O", 0.7521, 0.432, 0.9942], ["N", 0.0252, 0.3305, 0.4629], ["O", 0.895, 0.0587, 0.2223], ["Hf", 0.0476, 0.1662, 0.5765], ["O", 0.2707, 0.4762, 0.6301], ["N", 0.5558, 0.6054, 0.0736], ["O", 0.0119, 0.5263, 0.0872], ["O", 0.9245, 0.4396, 0.8663], ["N", 0.072, 0.2548, 0.2238], ["N", 0.4018, 0.7577, 0.8934], ["N", 0.2941, 0.317, 0.3677], ["O", 0.0828, 0.7606, 0.4782], ["Hf", 0.4266, 0.6056, 0.2304], ["Hf", 0.7999, 0.1655, 0.8102], ["Hf", 0.8882, 0.4221, 0.567], ["Hf", 0.172, 0.9202, 0.5372], ["O", 0.3941, 0.4151, 0.825], ["N", 0.8433, 0.3876, 0.2117], ["O", 0.8682, 0.9777, 0.832], ["Hf", 0.6643, 0.4519, 0.1445], ["O", 0.1898, 0.7612, 0.6987], ["Hf", 0.1733, 0.7133, 0.322], ["Hf", 0.0556, 0.9185, 0.8337], ["O", 0.2859, 0.8565, 0.3961], ["N", 0.3219, 0.6004, 0.3882], ["O", 0.0062, 0.7591, 0.2351], ["O", 0.8481, 0.8447, 0.4808], ["Hf", 0.7344, 0.5097, 0.8241], ["Al", 0.594, 0.4488, 0.4417], ["O", 0.2784, 0.7382, 0.1794], ["Hf", 0.1965, 0.1394, 0.3292], ["Hf", 0.4399, 0.7515, 0.478], ["Al", 0.3454, 0.7806, 0.7412], ["N", 0.7922, 0.6798, 0.9183], ["O", 0.3602, 0.9118, 0.6386], ["Hf", 0.4099, 0.2202, 0.4996], ["Hf", 0.9277, 0.3482, 0.0332], ["O", 0.3002, 0.2327, 0.1399], ["Hf", 0.9206, 0.2445, 0.3165], ["N", 0.7525, 0.6444, 0.2175], ["N", 0.1587, 0.5537, 0.8502], ["Hf", 0.7111, 0.7407, 0.3802], ["Hf", 0.937, 0.7104, 0.5768], ["O", 0.558, 0.5524, 0.7957], ["N", 0.1225, 0.3065, 0.9915], ["N", 0.4527, 0.182, 0.678], ["Hf", 0.5775, 0.0, 0.352], ["Hf", 0.2147, 0.1091, 0.0156], ["O", 0.6551, 0.1115, 0.9146], ["O", 0.7082, 0.0998, 0.6598], ["Al", 0.4607, 0.9096, 0.9482], ["O", 0.5363, 0.3114, 0.0494], ["O", 0.1565, 0.2428, 0.7166], ["Hf", 0.431, 0.5771, 0.941], ["Al", 0.8027, 0.8219, 0.8187], ["Hf", 0.2096, 0.3636, 0.8425], ["Al", 0.724, 0.2007, 0.5323], ["Hf", 0.199, 0.45, 0.4547], ["Hf", 0.3559, 0.9093, 0.2172], ["N", 0.5354, 0.4226, 0.2817], ["N", 0.246, 0.1203, 0.528], ["N", 0.4018, 0.0784, 0.3161], ["O", 0.5834, 0.1567, 0.4617], ["Hf", 0.9196, 0.5653, 0.2543], ["O", 0.8514, 0.1827, 0.9951], ["N", 0.7382, 0.3651, 0.4822], ["Hf", 0.1834, 0.3888, 0.1525], ["N", 0.5045, 0.7961, 0.2827], ["N", 0.0721, 0.9993, 0.6703], ["O", 0.6733, 0.3171, 0.795], ["O", 0.3278, 0.5051, 0.0981], ["Al", 0.4379, 0.496, 0.6782], ["O", 0.4877, 0.4042, 0.5511], ["O", 0.816, 0.5702, 0.6684], ["O", 0.8364, 0.1221, 0.4481], ["O", 0.2272, 0.9842, 0.8639], ["Hf", 0.0036, 0.9158, 0.1239], ["O", 0.6005, 0.906, 0.0352], ["O", 0.6233, 0.1298, 0.2057], ["Hf", 0.5677, 0.9799, 0.6662], ["O", 0.3752, 0.9934, 0.058], ["O", 0.9486, 0.7609, 0.7567], ["O", 0.7365, 0.9143, 0.3], ["O", 0.0495, 0.5511, 0.5939], ["O", 0.4665, 0.014, 0.8268], ["N", 0.0549, 0.0308, 0.4158]]}, "run_times": ["r²SCAN and HSE06 on the channel's crystal in our DFT code (4 atoms): 11 s on 16 vCPUs (Intel Xeon).", "melt, quench and vibrations of the glass with PET-MAD, 6 runs (106 atoms): 945 to 2,847 s each on 4 vCPUs (AMD EPYC, Intel Xeon).", "r²SCAN relaxation of the glass in our DFT code, 6 runs (106 atoms): 215 to 670 s each on 16 vCPUs (AMD EPYC, Intel Xeon).", "levels of the glass in our DFT code, once with HSE06 and twice with dielectric-dependent PBE0, 6 runs (106 atoms): 436 to 1,176 s each on 16 vCPUs (AMD EPYC, Intel Xeon).", "melt and quench of the insulator on the channel with PET-MAD, 10 runs (282 atoms): 505 to 1,475 s each on 16 vCPUs (AMD EPYC, Intel Xeon).", "r²SCAN relaxation of the stack in our DFT code, 10 runs (372 atoms): 505 to 1,311 s each on 16 vCPUs (Intel Xeon)."]}